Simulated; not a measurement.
{"formula": "CsTmZnTe3", "space_group": "Cmcm", "property": "infrared spectrum", "method": {"name": "r²SCAN+rVV10, from the harmonic vibrations at Γ and the Born charges, with the response to a field in r²SCAN", "program": "our DFT code", "known_error": "In our tests of r²SCAN on 200 measured infrared and Raman lines of 41 crystals, half of the frequencies were within 1.6% and nine in ten within 7%, soft ones worst, but no intensity was compared with a measurement; none of those tests used our PAW files with 4f in the core."}, "notes": ["By symmetry, the optical modes are 5Ag + 4B1g + B2g + 5B3g, seen in Raman spectra alone; 6B1u + 6B2u + 4B3u, seen in infrared spectra alone; and 2Au, seen in neither.", "Only a few kinds of bond are examined in naming a mode's motion, so it may also stretch others.", "The lines are at their harmonic, transverse frequencies. Stability away from Γ wasn't calculated. Intensities are areas, averaged over directions and for a mole of the formula as it's written. A relative one has the largest as 100, and is null where symmetry forbids the line. Brackets give the direction of the field that is absorbed. Only the main shares of the kinetic energy are given.", "The values leave out spin–orbit coupling.", "The remaining notes are on the crystal's structure and ground state.", "Tm is calculated as trivalent, with its 4f electrons held in the core, so their moment and levels are left out. Its PAW file is pslibrary's, regenerated with an added f projector that was set by agreement with VASP.", "Tm's empty 4f level may really lie below the conduction band, and narrow the gap.", "The gap in r²SCAN+rVV10 is typically 20 to 30% too narrow, by our tests.", "With spin–orbit coupling a gap in r²SCAN+rVV10 is usually too narrow, so it needn't be nearer the real one than the gap without.", "The ground state's values with spin–orbit coupling are our DFT code's without it, plus the changes that VASP finds in r²SCAN, since our DFT code can't add it with our PAW files that hold 4f electrons in the core."], "caution": "Some of these results are doubtful; see the notes after them.", "values": {"infrared_active_lines": 16, "strongest_line_cm-1": 105, "its_intensity_km_per_mol": 225, "total_intensity_km_per_mol": 759, "highest_polar_longitudinal_frequency_cm-1": 200, "lines": [{"frequency_cm-1": 30, "symmetry": "B1u (∥ c)", "relative_intensity": 0, "raman_active": false, "kinetic_energy": "Te 38%, Tm 31%, Cs 30%"}, {"frequency_cm-1": 39, "symmetry": "Au", "relative_intensity": null, "raman_active": false, "kinetic_energy": "Te 52%, Tm 48%"}, {"frequency_cm-1": 42, "symmetry": "B1g", "relative_intensity": null, "raman_active": true, "kinetic_energy": "Cs 62%, Te 26%"}, {"frequency_cm-1": 45, "symmetry": "Ag", "relative_intensity": null, "raman_active": true, "kinetic_energy": "Te 46%, Cs 33%, Zn 21%"}, {"frequency_cm-1": 49, "symmetry": "B3g", "relative_intensity": null, "raman_active": true, "kinetic_energy": "Cs 96%"}, {"frequency_cm-1": 54, "symmetry": "B3u (∥ a)", "relative_intensity": 0, "raman_active": false, "kinetic_energy": "Cs 53%, Tm 26%, Te 18%"}, {"frequency_cm-1": 59, "symmetry": "B1u (∥ c)", "relative_intensity": 0, "raman_active": false, "kinetic_energy": "Cs 43%, Tm 28%, Te 28%"}, {"frequency_cm-1": 60, "symmetry": "B3u (∥ a)", "relative_intensity": 1, "raman_active": false, "kinetic_energy": "Te 40%, Zn 29%, Cs 28%"}, {"frequency_cm-1": 61, "symmetry": "B1g", "relative_intensity": null, "raman_active": true, "kinetic_energy": "Te 37%, Cs 35%, Zn 29%"}, {"frequency_cm-1": 64, "symmetry": "B2u (∥ b)", "relative_intensity": 0, "raman_active": false, "kinetic_energy": "Te 58%, Tm 23%, Zn 17%"}, {"frequency_cm-1": 64, "symmetry": "B3g", "relative_intensity": null, "raman_active": true, "kinetic_energy": "Te 74%, Zn 26%"}, {"frequency_cm-1": 66, "symmetry": "Ag", "relative_intensity": null, "raman_active": true, "kinetic_energy": "Cs 63%, Te 28%"}, {"frequency_cm-1": 68, "symmetry": "B1u (∥ c)", "relative_intensity": 22, "raman_active": false, "kinetic_energy": "Te 46%, Tm 31%, Zn 15%"}, {"frequency_cm-1": 70, "symmetry": "B2u (∥ b)", "relative_intensity": 16, "raman_active": false, "kinetic_energy": "Cs 78%, Te 16%"}, {"frequency_cm-1": 92, "symmetry": "B2g", "relative_intensity": null, "raman_active": true, "kinetic_energy": "Te 100%"}, {"frequency_cm-1": 95, "symmetry": "B1g", "relative_intensity": null, "raman_active": true, "kinetic_energy": "Te 96%"}, {"frequency_cm-1": 98, "symmetry": "B2u (∥ b)", "relative_intensity": 0, "raman_active": false, "kinetic_energy": "Tm 77%"}, {"frequency_cm-1": 105, "symmetry": "Au", "relative_intensity": null, "raman_active": false, "kinetic_energy": "Tm 52%, Te 48%"}, {"frequency_cm-1": 105, "symmetry": "B3u (∥ a)", "relative_intensity": 100, "raman_active": false, "kinetic_energy": "Te 50%, Tm 48%"}, {"frequency_cm-1": 109, "symmetry": "B3g", "relative_intensity": null, "raman_active": true, "kinetic_energy": "Te 95%"}, {"frequency_cm-1": 118, "symmetry": "Ag", "relative_intensity": null, "raman_active": true, "kinetic_energy": "Te 96%"}, {"frequency_cm-1": 124, "symmetry": "B2u (∥ b)", "relative_intensity": 1, "raman_active": false, "kinetic_energy": "Te 94%"}, {"frequency_cm-1": 125, "symmetry": "B1u (∥ c)", "relative_intensity": 85, "raman_active": false, "kinetic_energy": "Te 45%, Tm 43%"}, {"frequency_cm-1": 129, "symmetry": "Ag", "relative_intensity": null, "raman_active": true, "kinetic_energy": "Te 97%"}, {"frequency_cm-1": 130, "symmetry": "B1g", "relative_intensity": null, "raman_active": true, "kinetic_energy": "Zn 59%, Te 41%", "motion": "stretches Zn–Te"}, {"frequency_cm-1": 131, "symmetry": "B3u (∥ a)", "relative_intensity": 41, "raman_active": false, "kinetic_energy": "Zn 59%, Te 41%", "motion": "stretches Zn–Te"}, {"frequency_cm-1": 135, "symmetry": "B1u (∥ c)", "relative_intensity": 20, "raman_active": false, "kinetic_energy": "Te 63%, Tm 37%"}, {"frequency_cm-1": 136, "symmetry": "B3g", "relative_intensity": null, "raman_active": true, "kinetic_energy": "Te 99%"}, {"frequency_cm-1": 141, "symmetry": "B2u (∥ b)", "relative_intensity": 11, "raman_active": false, "kinetic_energy": "Tm 56%, Te 42%"}, {"frequency_cm-1": 164, "symmetry": "Ag", "relative_intensity": null, "raman_active": true, "kinetic_energy": "Zn 67%, Te 33%", "motion": "stretches Zn–Te"}, {"frequency_cm-1": 185, "symmetry": "B2u (∥ b)", "relative_intensity": 16, "raman_active": false, "kinetic_energy": "Zn 54%, Te 32%", "motion": "stretches Zn–Te"}, {"frequency_cm-1": 191, "symmetry": "B3g", "relative_intensity": null, "raman_active": true, "kinetic_energy": "Zn 71%, Te 28%", "motion": "stretches Zn–Te"}, {"frequency_cm-1": 192, "symmetry": "B1u (∥ c)", "relative_intensity": 23, "raman_active": false, "kinetic_energy": "Zn 64%, Te 29%", "motion": "stretches Zn–Te"}]}, "structure": {"cell": {"a": 4.346, "b": 16.742, "c": 11.509}, "sites": [["Cs", "4c", 0, 0.2549, 0.25], ["Tm", "4a", 0, 0, 0], ["Zn", "4c", 0, 0.5401, 0.25], ["Te", "4c", 0, 0.9419, 0.25], ["Te", "8f", 0, 0.3784, 0.5547]], "relaxed_in": "r²SCAN+rVV10", "starting_structure": "a measured one from the Crystallography Open Database"}, "ground_state": {"method": "r²SCAN+rVV10", "program": "our DFT code", "energy_above_hull_meV_per_atom": 0, "magnetic_order_without_4f_moments": "none"}, "notes_on_the_results": {"notes": ["The second strongest line, at 125 cm⁻¹, is 85% as strong as the strongest, so a small error could make them change places.", "The Born charges, as means over directions and each element's atoms, are 1.43 for Cs, 3.50 for Tm, 1.54 for Zn and −2.16 for Te. A line's dipole needn't follow from the mean Born charges, since their principal values run from 1.09 to 1.93 for Cs, from 1.55 to 4.56 for Tm, from 0.75 to 1.97 for Zn and from −3.20 to −1.14 for Te.", "The remaining notes are on the crystal's structure and ground state.", "The ground state's band edges weren't searched for again with spin–orbit coupling, so its gap with that may be too wide."]}, "run_times": {"this_property": ["Our DFT code, r²SCAN+rVV10 finite-difference Γ-point phonons with their ground state (12 atoms, 48 k-points): 6.3 min on 16 vCPUs (AMD EPYC).", "Our DFT code, r²SCAN DFPT permittivity and Born charges with their ground state (12 atoms, 48 k-points, 768-point k-mesh for the field's response in a reduced basis): 4.7 min on 16 vCPUs (AMD EPYC).", "Together these used 2.9 vCPU-hours."]}}